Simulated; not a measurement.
{"material": "amorphous SiO₂/largely crystalline HfO₂ with an oxide layer of 75% Mg and 25% Ca", "family": "dipole layers between amorphous silica and largely crystalline hafnia", "design": {"dopant": "Mg", "codopant": "Ca", "share": 25}, "added_cations_1e14_per_cm2": {"Ca": 1.81, "Mg": 5.44}, "method": "Learned potentials made this structure. NEP89 quenched the two films, and PET-MAD relaxed them, and then, with every mass set to 25 u, melted the middle of the stack at 5000 K, held it at 3200 K for 4.5 ps, cooled it to 1400 K in 9 ps and then to 100 K, and relaxed it. r²SCAN at 500 eV (PAW, Γ point, dipole correction) then relaxed it for up to 12 steps, towards 0.12 eV/Å. Atoms tagged 0 stayed where the potentials put them, and those tagged 2 moved as one body. The undoped stacks' and crystalline oxides' values were calculated beforehand in the DFT code, with the same PAW files. A threshold shift is the vacuum step of a blank, which is the same stack with a layer of HfO₂, less this stack's.", "check_against_measurements": "This method missed its check: for six elements, differences between mean shifts were 0.32 V off, where 0.25 was allowed and predicting no change gives 0.44. That supports a large change's direction, and not its size. The other quantities are unchecked. No measured shift was compared for Ca.", "limits": "There is no silicon channel, gate metal or fixed charge, and the layer was put at the interface by hand. The potentials have no explicit long-range electrostatics. PET-MAD's energies favour large dipoles more than r²SCAN's do, so it probably exaggerates differences between layers. The slab's free faces can set its gap. The melt's height is fixed by an assumed volume for each oxide, which the added thickness mostly repeats.", "note": "This is one small glass. Its step scatters from glass to glass by 0.6 to 1.2 V, depending on the layer, so only the mean of many is a prediction. A state's shares are as the DFT code divides it among the atoms, and another division would give other shares.", "zero_of_the_shifts": "The blank only adds HfO₂ to HfO₂, which should shift nothing, yet its vacuum step lies 0.26 ± 0.05 V from that of the stack with no layer, for an unknown cause. So the zero of these shifts is unsure by about that much, and those from the blank were mostly more negative than the measured ones.", "threshold_shift_of_all_cells_V": {"mean": -0.391, "standard_error": 0.074, "cells": 128, "mean_from_the_stack_with_no_layer": -0.126}, "r2SCAN": {"vacuum_step_hafnia_less_silica_eV": -0.442, "slab_gap_eV": 4.23, "highest_filled_state_shares": {"O": 0.95, "Si": 0.0, "Hf": 0.05, "Ca": 0.0, "Mg": 0.0}, "lowest_empty_state_shares": {"O": 0.42, "Si": 0.0, "Hf": 0.57, "Ca": 0.0, "Mg": 0.0}, "threshold_shift_V": -1.117, "largest_force_left_eV_per_angstrom": 0.622, "dopants": {"Ca": {"effective_coordination_number": 4.81, "oxygen_bond_angstrom": 2.385, "share_of_its_oxygens_on_Si": 0.82, "share_of_its_oxygens_on_Hf": 0.36}, "Mg": {"effective_coordination_number": 4.18, "oxygen_bond_angstrom": 2.049, "share_of_its_oxygens_on_Si": 0.5, "share_of_its_oxygens_on_Hf": 0.55}}, "Si_O_Si_bridges": 40, "oxygens_on_one_Si": 16, "O_O_bonds": 0}, "structure_from_the_learned_potentials": {"cell_angstrom": [10.5, 10.5, 28.0], "elements": "O O Si O O O O Si Si O O Si O O O Si O O Si Si Si O O Si O O O Si O O Si Si O O O O O Si Si O O O Si Si O O Si O O Si O O O O O O O O O Si O Si Si O O O O Si Si O O Si O Hf O Hf O Hf Hf O O Hf Hf O O O O Hf O O O O O O O Hf O Hf O Hf O Hf O O Hf O O Hf O O O Hf O Hf O O O O O Hf O O O Hf O O O O Hf Hf O Hf Hf Hf O O O Hf O O O O O Hf Ca O Mg Mg Mg O Mg Mg Ca O O O O O Mg O", "tags": "0111010001010011100100100000110011000100101011101110101000011010111101111122111211212222112221121111121221112222222211111211121212211212222112221111111111111111", "positions_angstrom": [[2.293, 9.936, 7.146], [7.797, 0.573, 9.936], [5.212, 7.455, 11.992], [2.735, 5.302, 10.947], [10.026, 10.475, 7.351], [8.952, 6.727, 12.565], [7.614, 9.796, 6.042], [3.198, 8.731, 6.551], [0.568, 2.601, 8.619], [1.798, 9.346, 14.381], [9.346, 1.275, 5.254], [4.443, 1.803, 11.284], [1.461, 1.271, 8.626], [9.196, 4.045, 5.385], [1.12, 3.386, 16.864], [6.481, 5.914, 9.748], [6.688, 8.211, 11.966], [6.15, 9.936, 8.198], [1.002, 10.329, 8.045], [6.906, 3.634, 11.763], [3.392, 6.002, 7.427], [3.493, 7.612, 7.704], [5.148, 6.604, 13.374], [0.441, 7.893, 5.751], [5.853, 1.203, 6.236], [0.282, 7.858, 7.392], [1.754, 5.787, 7.494], [6.083, 5.442, 6.693], [7.883, 6.641, 10.192], [5.125, 0.544, 10.495], [0.398, 6.431, 8.203], [9.341, 2.633, 6.174], [6.664, 4.365, 10.282], [5.633, 2.619, 12.12], [2.081, 8.043, 5.479], [0.166, 2.857, 7.077], [4.703, 9.292, 6.07], [2.975, 4.23, 9.746], [6.062, 10.117, 6.581], [10.09, 9.16, 5.17], [3.827, 8.279, 11.837], [6.029, 2.026, 8.697], [10.313, 3.584, 14.037], [9.2, 10.286, 5.946], [0.725, 9.473, 9.384], [1.466, 3.768, 9.275], [0.044, 9.556, 10.859], [9.614, 5.577, 7.607], [10.081, 0.612, 11.242], [1.622, 2.13, 15.93], [9.717, 2.538, 9.52], [6.267, 6.156, 8.136], [0.348, 4.057, 12.584], [4.55, 5.86, 6.226], [1.215, 8.963, 11.772], [10.116, 6.56, 5.239], [7.469, 5.895, 5.92], [5.995, 3.833, 6.697], [8.076, 2.392, 7.154], [6.284, 0.573, 9.357], [3.692, 2.886, 10.346], [9.087, 5.544, 6.031], [8.931, 1.551, 10.56], [3.85, 4.76, 8.397], [9.124, 8.795, 10.962], [8.338, 2.607, 16.76], [5.271, 6.559, 10.598], [7.912, 2.143, 15.22], [6.465, 2.39, 7.179], [7.28, 4.644, 12.894], [0.519, 6.548, 9.786], [8.159, 7.631, 11.522], [6.187, 4.526, 19.0], [7.99, 0.943, 18.614], [4.666, 0.494, 20.821], [8.158, 1.756, 22.4], [4.816, 10.014, 17.149], [1.14, 0.003, 18.368], [3.719, 8.334, 17.682], [6.404, 2.907, 22.829], [7.047, 8.044, 15.51], [6.518, 9.822, 15.838], [9.904, 4.341, 21.297], [3.211, 1.96, 15.709], [4.666, 5.743, 20.815], [9.911, 0.465, 22.774], [1.155, 0.499, 20.816], [4.66, 7.003, 22.397], [8.924, 2.716, 14.1], [7.839, 5.354, 16.421], [9.914, 8.156, 22.827], [8.162, 8.472, 21.013], [4.663, 8.47, 21.008], [6.386, 10.239, 19.295], [2.712, 6.82, 18.739], [4.659, 1.756, 22.4], [10.179, 1.417, 18.755], [4.099, 5.766, 14.794], [9.982, 8.044, 15.292], [4.567, 2.033, 14.291], [10.021, 4.856, 14.976], [1.156, 1.756, 22.398], [5.252, 0.208, 14.51], [1.155, 3.223, 21.007], [1.157, 7.006, 22.393], [2.616, 1.522, 18.56], [0.933, 2.457, 14.483], [6.606, 3.964, 17.118], [6.415, 0.465, 22.771], [4.658, 3.217, 21.005], [2.908, 5.714, 22.759], [9.911, 9.593, 21.3], [8.154, 5.749, 20.816], [2.907, 4.336, 21.294], [8.156, 3.222, 21.009], [1.15, 5.747, 20.813], [5.229, 7.261, 18.244], [2.851, 4.218, 19.213], [4.822, 4.86, 16.646], [1.422, 7.712, 15.266], [3.008, 9.65, 19.173], [2.908, 8.153, 22.825], [7.934, 0.567, 14.906], [4.419, 5.537, 18.693], [10.097, 4.21, 19.111], [6.409, 5.714, 22.773], [8.045, 10.113, 17.261], [6.408, 8.155, 22.83], [4.672, 0.764, 18.732], [6.414, 9.589, 21.302], [8.166, 0.498, 20.818], [1.16, 3.05, 18.846], [0.778, 7.35, 18.909], [6.407, 4.34, 21.299], [3.779, 3.987, 13.876], [9.906, 2.907, 22.827], [2.908, 0.464, 22.767], [8.16, 7.003, 22.401], [2.907, 2.905, 22.825], [3.453, 7.343, 15.957], [10.273, 9.171, 19.171], [1.16, 8.473, 21.003], [9.905, 5.715, 22.769], [2.911, 9.589, 21.3], [9.654, 5.052, 10.981], [10.119, 6.536, 17.638], [8.587, 7.387, 16.578], [8.297, 5.755, 14.183], [2.151, 7.317, 10.966], [1.522, 8.605, 17.308], [9.751, 4.652, 17.014], [2.832, 9.723, 12.773], [10.131, 10.227, 14.801], [0.953, 0.728, 16.441], [6.188, 1.994, 18.122], [8.197, 2.646, 11.485], [3.562, 1.204, 12.511], [6.363, 2.772, 15.187], [2.237, 4.628, 12.786], [2.228, 6.191, 14.047]]}, "structure_after_r2SCAN": {"cell_angstrom": [10.5, 10.5, 28.0], "elements": "O O Si O O O O Si Si O O Si O O O Si O O Si Si Si O O Si O O O Si O O Si Si O O O O O Si Si O O O Si Si O O Si O O Si O O O O O O O O O Si O Si Si O O O O Si Si O O Si O Hf O Hf O Hf Hf O O Hf Hf O O O O Hf O O O O O O O Hf O Hf O Hf O Hf O O Hf O O Hf O O O Hf O Hf O O O O O Hf O O O Hf O O O O Hf Hf O Hf Hf Hf O O O Hf O O O O O Hf Ca O Mg Mg Mg O Mg Mg Ca O O O O O Mg O", "tags": "0111010001010011100100100000110011000100101011101110101000011010111101111122111211212222112221121111121221112222222211111211121212211212222112221111111111111111", "positions_angstrom": [[2.293, 9.936, 7.146], [7.825, 0.55, 9.917], [5.29, 7.446, 11.899], [2.78, 5.207, 10.912], [10.026, 10.475, 7.351], [8.819, 6.658, 12.462], [7.614, 9.796, 6.042], [3.198, 8.731, 6.551], [0.568, 2.601, 8.619], [2.201, 9.303, 14.255], [9.346, 1.275, 5.254], [4.41, 1.794, 11.067], [1.461, 1.271, 8.626], [9.196, 4.045, 5.385], [1.197, 3.434, 16.442], [6.563, 5.912, 9.711], [6.699, 8.296, 11.823], [6.15, 9.936, 8.198], [1.002, 10.329, 8.045], [6.926, 3.602, 11.697], [3.392, 6.002, 7.427], [3.493, 7.612, 7.704], [5.273, 6.662, 13.325], [0.441, 7.893, 5.751], [5.853, 1.203, 6.236], [0.282, 7.858, 7.392], [1.754, 5.787, 7.494], [6.083, 5.442, 6.693], [7.901, 6.762, 10.047], [5.111, 0.474, 10.42], [0.398, 6.431, 8.203], [9.341, 2.633, 6.174], [6.908, 4.381, 10.213], [5.602, 2.614, 11.885], [2.081, 8.043, 5.479], [0.166, 2.857, 7.077], [4.703, 9.292, 6.07], [2.95, 4.213, 9.676], [6.062, 10.117, 6.581], [10.09, 9.16, 5.17], [3.909, 8.241, 11.731], [6.029, 2.026, 8.697], [10.327, 3.68, 13.784], [9.2, 10.286, 5.946], [0.764, 9.49, 9.4], [1.429, 3.798, 9.229], [0.11, 9.528, 10.873], [9.614, 5.577, 7.607], [10.1, 0.586, 11.309], [1.709, 2.199, 15.515], [9.72, 2.486, 9.522], [6.267, 6.156, 8.136], [0.206, 4.075, 12.271], [4.55, 5.86, 6.226], [1.205, 8.999, 11.901], [10.116, 6.56, 5.239], [7.469, 5.895, 5.92], [5.995, 3.833, 6.697], [8.076, 2.392, 7.154], [6.315, 0.562, 9.342], [3.66, 2.806, 10.094], [9.087, 5.544, 6.031], [8.954, 1.512, 10.584], [3.85, 4.76, 8.397], [9.174, 8.808, 10.948], [8.251, 2.203, 16.498], [5.349, 6.428, 10.616], [7.988, 1.908, 14.91], [6.465, 2.39, 7.179], [7.158, 4.554, 12.903], [0.481, 6.525, 9.781], [8.166, 7.664, 11.43], [6.133, 4.472, 18.584], [7.972, 0.801, 18.127], [4.638, 0.48, 20.339], [8.13, 1.742, 21.918], [4.871, 9.891, 16.61], [1.111, 0.008, 17.813], [3.686, 8.279, 17.208], [6.376, 2.893, 22.346], [7.26, 7.874, 15.058], [6.532, 9.628, 15.25], [9.876, 4.328, 20.815], [3.3, 1.907, 15.402], [4.637, 5.73, 20.333], [9.883, 0.451, 22.292], [1.127, 0.485, 20.334], [4.632, 6.989, 21.915], [9.17, 2.563, 14.028], [7.798, 4.995, 16.023], [9.886, 8.143, 22.344], [8.133, 8.458, 20.531], [4.635, 8.457, 20.526], [6.349, 10.108, 18.802], [2.741, 6.86, 18.421], [4.631, 1.742, 21.918], [10.15, 1.347, 18.266], [4.064, 5.667, 14.474], [10.114, 8.459, 14.826], [4.63, 1.972, 13.972], [10.092, 4.964, 14.696], [1.128, 1.742, 21.916], [5.115, -0.007, 13.935], [1.127, 3.209, 20.525], [1.129, 6.993, 21.911], [2.54, 1.477, 18.059], [1.209, 2.743, 14.036], [6.544, 3.763, 16.757], [6.387, 0.452, 22.289], [4.63, 3.204, 20.523], [2.88, 5.7, 22.277], [9.883, 9.58, 20.818], [8.126, 5.735, 20.334], [2.879, 4.323, 20.812], [8.127, 3.208, 20.527], [1.122, 5.733, 20.331], [5.212, 7.193, 17.667], [2.814, 4.203, 18.729], [4.815, 4.702, 16.211], [1.413, 7.708, 14.868], [3.038, 9.633, 18.673], [2.88, 8.14, 22.343], [7.969, 0.375, 14.405], [4.4, 5.505, 18.221], [10.092, 4.24, 18.62], [6.381, 5.7, 22.291], [7.976, 9.87, 16.796], [6.38, 8.142, 22.348], [4.658, 0.63, 18.25], [6.386, 9.575, 20.82], [8.138, 0.484, 20.336], [1.14, 3.029, 18.391], [0.798, 7.34, 18.52], [6.379, 4.327, 20.817], [3.799, 3.893, 13.579], [9.878, 2.894, 22.344], [2.88, 0.451, 22.285], [8.132, 6.99, 21.919], [2.879, 2.892, 22.343], [3.218, 6.964, 15.738], [10.233, 9.152, 18.674], [1.132, 8.46, 20.521], [9.877, 5.701, 22.287], [2.883, 9.576, 20.818], [9.532, 5.091, 10.767], [10.083, 6.716, 17.157], [8.89, 8.154, 16.304], [8.016, 5.904, 14.154], [2.183, 7.128, 11.5], [1.53, 8.59, 16.898], [9.691, 4.846, 16.681], [3.379, 9.785, 12.818], [10.493, 10.402, 13.86], [0.92, 0.81, 15.862], [6.139, 1.893, 17.785], [8.181, 2.559, 11.524], [3.479, 1.28, 12.282], [6.427, 2.505, 14.814], [2.147, 4.361, 12.595], [2.25, 6.267, 13.442]]}, "run_times": ["melt and quench of 2 cells with the learned potential PET-MAD, 64 runs (160 atoms): 2,763 to 6,867 s each on 4 vCPUs (AMD EPYC).", "r²SCAN relaxation, 128 runs (160 atoms): 96 to 1,149 s each on 16 vCPUs (AMD EPYC, Intel Xeon).", "HSE06 single point, 4 runs (160 atoms): 396 to 776 s each on 16 vCPUs (AMD EPYC, Intel Xeon)."]}